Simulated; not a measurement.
{"formula": "ScPSe4", "space_group": "P-1", "property": "Seebeck coefficient against doping and temperature", "of": {"carriers": "holes"}, "method": {"name": "Boltzmann equation at a constant relaxation time, on HSE06's bands with spin–orbit coupling, as our own script fitted them to its levels and r²SCAN's", "program": "The DFT code and BoltzTraP2 26.3.1", "known_error": "In our only tests with gaps over 1 eV in r²SCAN, on three oxides and TiCoSb, whose gaps reach 2.2 eV, it fell short of all 14 measured coefficients, typically by a third."}, "notes": ["BoltzTraP2 interpolated the bands from 493 k-points that symmetry leaves distinct, and misses further points near the edges by about 1 meV.", "Each mass is that of one parabolic band with as many holes and the same conductivity or Seebeck coefficient.", "While one sign of carrier conducts, the coefficient depends on how the relaxation time changes with energy, and not on its length. The second set of values has scattering in proportion to the density of states, which in doped crystals missed measurements by more, nearly always falling short, and sometimes had the wrong sign.", "The highest power factor is sought among the dopings of 10¹⁷ to 10²¹ per cm³ that give the coefficient the carriers' own sign, and leave the Fermi level within 0.5 eV of the gap.", "Doping only moves the Fermi level in the static crystal's bands, which is crude at 10²¹ per cm³. Phonon drag and polarons are left out, and whether the crystal can be so doped or so heated isn't calculated.", "The remaining notes are on the crystal's structure and ground state.", "The gap in r²SCAN+rVV10 is typically 20 to 30% too narrow, by our tests."], "caution": "Some of these results are doubtful; see the notes after them.", "values": {"net_doping_per_cm3": [1e+18, 1e+19, 1e+20, 1e+21], "seebeck_coefficient_microvolt_per_K": {"300 K": [609, 411, 215, 53], "600 K": [677, 479, 281, 95], "900 K": [718, 519, 322, 132]}, "seebeck_coefficient_with_scattering_by_density_of_states_microvolt_per_K": {"300 K": [575, 378, 184, 35], "600 K": [643, 445, 248, 63], "900 K": [681, 482, 285, 91]}, "seebeck_coefficient_by_axis_microvolt_per_K": {"best conducting": {"300 K": [613, 415, 219, 51], "600 K": [677, 479, 281, 90], "900 K": [713, 515, 317, 124]}, "second": {"300 K": [594, 396, 200, 50], "600 K": [668, 470, 274, 103], "900 K": [721, 523, 326, 148]}, "third": {"300 K": [607, 409, 219, 84], "600 K": [709, 511, 316, 136], "900 K": [766, 568, 371, 183]}}, "conductivity_over_relaxation_time_1e18_per_ohm_m_s": {"300 K": [0.024, 0.24, 2.3, 19], "600 K": [0.02, 0.2, 2.0, 16], "900 K": [0.017, 0.17, 1.7, 14]}, "conductivity_over_relaxation_time_by_axis_1e18_per_ohm_m_s": {"best conducting": {"300 K": [0.054, 0.54, 5.4, 45], "600 K": [0.048, 0.48, 4.7, 38], "900 K": [0.039, 0.39, 3.8, 31]}, "second": {"300 K": [0.014, 0.14, 1.4, 8.8], "600 K": [0.011, 0.11, 1.1, 8.1], "900 K": [0.0089, 0.089, 0.87, 7.3]}, "third": {"300 K": [0.0028, 0.028, 0.27, 2.8], "600 K": [0.0027, 0.027, 0.27, 2.8], "900 K": [0.0027, 0.027, 0.27, 2.7]}}, "undoped_seebeck_coefficient_microvolt_per_K": {"900 K": -255}, "undoped_seebeck_coefficient_with_scattering_by_density_of_states_microvolt_per_K": {"900 K": -640}, "undoped_seebeck_coefficient_by_axis_microvolt_per_K": {"best conducting": {"900 K": -19}, "second": {"900 K": -878}, "third": {"900 K": 328}}, "undoped_conductivity_over_relaxation_time_1e18_per_ohm_m_s": {"900 K": 0.00024}, "undoped_conductivity_over_relaxation_time_by_axis_1e18_per_ohm_m_s": {"best conducting": {"900 K": 0.00043}, "second": {"900 K": 0.00023}, "third": {"900 K": 7.1e-05}}, "undoped_carriers_of_each_sign_per_cm3": {"900 K": 5400000000000000.0}, "fermi_level_below_the_valence_band_top_eV": {"300 K": [-0.12, -0.06, 0.0, 0.13], "600 K": [-0.3, -0.18, -0.05, 0.12], "900 K": [-0.49, -0.32, -0.13, 0.09]}, "conductivity_mass_in_electron_masses": {"300 K": [1.2, 1.2, 1.2, 1.5], "600 K": [1.4, 1.4, 1.4, 1.7], "900 K": [1.7, 1.7, 1.7, 2.0]}, "seebeck_mass_in_electron_masses": {"300 K": [2.4, 2.4, 2.4, 1.8], "600 K": [2.1, 2.1, 2.0, 1.7], "900 K": [1.9, 1.9, 1.9, 1.7]}, "highest_power_factor_over_relaxation_time_1e10_W_per_m_K2_s": {"300 K": 12, "600 K": 21, "900 K": 27}, "doping_at_that_power_factor_per_cm3": {"300 K": 2e+20, "600 K": 4e+20, "900 K": 5e+20}, "seebeck_coefficient_at_that_power_factor_microvolt_per_K": {"300 K": 163, "600 K": 176, "900 K": 183}, "gap_of_these_bands_eV": 1.72}, "structure": {"cell": {"a": 6.527, "b": 6.796, "c": 6.942, "alpha": 84.5, "beta": 88.75, "gamma": 80.76}, "sites": [["Sc", "2i", 0.2047, 0.1929, 0.0652], ["P", "2i", 0.3113, 0.7704, 0.8079], ["Se", "2i", 0.0732, 0.0416, 0.7411], ["Se", "2i", 0.1122, 0.54, 0.7774], ["Se", "2i", 0.4127, 0.2597, 0.3739], ["Se", "2i", 0.4082, 0.7809, 0.1107]], "relaxed_in": "r²SCAN+rVV10", "starting_structure": "a calculated one from the Alexandria database"}, "ground_state": {"method": "r²SCAN+rVV10", "program": "dft", "energy_above_hull_meV_per_atom": 0, "magnetic_order": "none"}, "notes_on_the_results": {"notes": ["The bands are r²SCAN's, corrected by a fit to HSE06's own levels at 40 k-points. Near the edges the fit misses a point that is left out of it by about 3 meV, on average.", "The bands have a gap of 1.72 eV, against a gap of 1.21 eV in r²SCAN with spin–orbit coupling.", "Within 0.3 eV of their top, the valence bands have maxima at the zone-boundary point k = (0.5, 0, 0) (one valley) and at the zone-boundary point k = (0.5, 0, 0) (one valley, 0.22 eV lower). Here k is in the reciprocal axes of the conventional cell. Valleys with a barrier of under 15 meV between them count as one.", "The undoped values hang on the gap, and the coefficient above all on the assumption that electrons and holes have the same relaxation time. At 900 K they hold only for a perfect crystal, since a real one's defects can outnumber so few carriers. At 900 K the coefficient can be tens of μV/K off, since the sums count no state over 18 kT from the Fermi level. At 300 and 600 K the gap is too wide for the sums to give them.", "The values without an axis are for grains of all orientations side by side. In so low a symmetry the axes are the conductivity's principal ones, which are found anew at each doping and temperature. It can conduct under 5% as well along the third as it does at best, so the coefficient there is of little use."]}, "run_times": {"this_property": ["r²SCAN single point (12 atoms, 36 k-points): 10 s on 4 vCPUs (AMD EPYC).", "r²SCAN single point (12 atoms, 144 k-points): 12 s on 16 vCPUs (AMD EPYC).", "r²SCAN single point with band energies (12 atoms, 36 k-points, bands at 125 k-points): 16 s on 16 vCPUs (AMD EPYC).", "r²SCAN single point with band energies, 2 runs (12 atoms, 36 k-points): 13 s (bands at 30 k-points) and 27 s (bands at 31 k-points) on 4 vCPUs (AMD EPYC).", "r²SCAN+SOC single point with band energies, 9 runs (12 atoms, 36 k-points): from 9 s (bands at 4 k-points) to 78 s (bands at 85 k-points) on 16 vCPUs, summing to 6.5 min.", "Gaussian-process model of a hybrid's correction to the bands, 3 runs: 2 to 3 s each on 4 vCPUs, summing to 7 s.", "HSE06+SOC single point with band energies, 3 runs (12 atoms, 18 k-points, light settings): from 1.9 min (bands at 12 k-points) to 2.6 min (bands at 9 k-points) on 32 vCPUs (Intel Xeon), summing to 6.7 min.", "BoltzTraP2, band interpolation and Boltzmann transport (12 atoms, 9 bands, 493 irreducible k-points): 6 s on 4 vCPUs (Intel Xeon).", "BoltzTraP2, band interpolation and search for valleys (12 atoms, 9 bands, 493 irreducible k-points): 4 s on 4 vCPUs (Intel Xeon).", "Together these used 5.5 vCPU-hours."]}}